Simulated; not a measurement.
{"formula": "C8H20Ga2O2", "space_group": "P-1", "property": "orbital make-up of the electronic states", "method": {"name": "r²SCAN+rVV10, with Löwdin's projections of the states", "program": "our DFT code", "known_error": "In our tests on 61 crystals, our DFT code and VASP agreed within 0.05 eV on a centre and 1 point on a share nine times in ten, but another choice of orbitals often changes a share by 10 to 60% of itself, and typically moves a centre by 0.1 eV, or by 0.3 for an early metal's d and 0.7 for a metal's p."}, "notes": ["Our DFT code projects the states on free atoms' orbitals, made orthogonal by Löwdin's method, and our own script averages over energy, so counts and shares are approximate.", "A shell's centre is the mean energy of the middle 80% of its filled states, over all its element's atoms, and its marks are the means around their 10% and 90% points. Its count includes its share of the bonds, so a formally empty shell has one too.", "Energies are from the valence-band top, and states are counted down to −12 eV, or −17 for Ga 4s. A shell may have gaps between its marks, so its centre is a mean and needn't be a level. Weight in a distant band can pull a mark far out, and the centre too.", "The shares of the highest filled and the lowest empty state are means over any states that are degenerate with them. Those within 0.3 eV can differ, since a flatter band nearby can outweigh that state.", "The remaining notes are on the crystal's structure and ground state.", "In a crystal of molecules, the gap in r²SCAN+rVV10 was typically 35 to 45% narrower than by G₀W₀ in our tests."], "caution": "Some of these results are doubtful; see the notes after them.", "values": {"filled_shells": {"Ga 4s": {"electrons_per_atom": 0.8, "centre_eV": -5.14, "lower_mark_eV": -11.6, "upper_mark_eV": -2.4}, "Ga 4p": {"electrons_per_atom": 1.2, "centre_eV": -3.18, "lower_mark_eV": -11.0, "upper_mark_eV": -0.1}, "H 1s": {"electrons_per_atom": 0.8, "centre_eV": -5.41, "lower_mark_eV": -11.2, "upper_mark_eV": -2.6}, "C 2p": {"electrons_per_atom": 3.3, "centre_eV": -3.55, "lower_mark_eV": -7.0, "upper_mark_eV": -0.5}, "O 2p": {"electrons_per_atom": 4.5, "centre_eV": -3.94, "lower_mark_eV": -8.0, "upper_mark_eV": -1.2}}, "shares_within_0.3_eV_of_the_valence_band_top_percent": {"C 2p": 66, "Ga 4p": 16, "H 1s": 7, "O 2p": 5, "the rest": 5}, "shares_within_0.3_eV_of_the_conduction_band_bottom_percent": {"H 1s": 38, "C 2p": 7, "Ga 4s": 6, "Ga 4p": 5, "the rest": 44}, "shares_of_the_highest_filled_state_percent": {"C 2p": 69, "Ga 4p": 17, "H 1s": 7, "O 2p": 2, "the rest": 4}, "shares_of_the_lowest_empty_state_percent": {"H 1s": 41, "Ga 4s": 6, "C 2p": 5, "Ga 4p": 3, "the rest": 45}}, "structure": {"cell": {"a": 7.284, "b": 7.592, "c": 11.999, "alpha": 87.04, "beta": 81.84, "gamma": 64.19}, "sites": [["Ga", "2i", 0.1572, 0.4922, 0.0736], ["Ga", "2i", 0.306, 0.1667, 0.3946], ["H", "2i", -0.0089, 0.1455, 0.5187], ["H", "2i", 0.0205, 0.8999, 0.7087], ["H", "2i", 0.0243, 0.348, 0.5613], ["H", "2i", 0.0893, 0.1704, 0.8437], ["H", "2i", 0.0962, 0.1133, 0.0835], ["H", "2i", 0.0937, 0.6993, 0.2487], ["H", "2i", 0.1656, 0.8072, 0.1272], ["H", "2i", 0.1751, 0.7958, 0.8918], ["H", "2i", 0.1733, 0.5844, 0.5988], ["H", "2i", 0.1891, 0.1095, 0.5987], ["H", "2i", 0.2028, 0.4459, 0.7317], ["H", "2i", 0.3304, 0.8681, 0.2854], ["H", "2i", 0.3552, 0.4851, 0.4068], ["H", "2i", 0.4184, 0.1758, -0.0266], ["H", "2i", 0.467, 0.1743, 0.1145], ["H", "2i", 0.4165, 0.7253, 0.5756], ["H", "2i", 0.4867, 0.2055, 0.6206], ["H", "2i", 0.559, 0.8985, 0.2496], ["H", "2i", 0.5108, 0.3416, 0.2885], ["H", "2i", 0.4595, 0.6846, -0.0113], ["C", "2i", 0.0406, 0.7652, 0.7529], ["C", "2i", 0.0457, 0.7662, 0.8775], ["C", "2i", 0.0725, 0.7313, 0.1606], ["C", "2i", 0.1061, 0.1965, 0.531], ["C", "2i", 0.1294, 0.5829, 0.6888], ["C", "2i", 0.4224, 0.2653, 0.0406], ["C", "2i", 0.44, 0.9073, 0.3188], ["C", "2i", 0.452, 0.335, 0.377], ["O", "2i", 0.0672, 0.5851, 0.9233], ["O", "2i", 0.0934, 0.3185, 0.2766]], "relaxed_in": "r²SCAN+rVV10", "starting_structure": "a measured one from the Crystallography Open Database"}, "ground_state": {"method": "r²SCAN+rVV10", "program": "our DFT code", "energy_above_hull_meV_per_atom": 200, "magnetic_order": "none"}, "notes_on_the_results": {"notes": ["What a shell has below the lowest energy that is counted, as in the 2s bands of N, O and F, is left out, so its count can be short. That limit may run through a band here, so the marks and centres of Ga 4p and H 1s may depend on it.", "The rest of the states lies in shells that aren't named, such as most elements' outer s, or in no orbital, as between the atoms. At the conduction-band bottom it is so large that the named shells are a poor description.", "The remaining notes are on the crystal's structure and ground state.", "Its volume ends 7% smaller than in the measured structure from which it began. The calculation leaves out thermal and zero-point expansion."]}, "run_times": {"this_property": ["Our DFT code, r²SCAN+rVV10 single point with density of states (64 atoms, 48 k-points, 360-point k-mesh for the density of states): 2.9 min on 16 vCPUs (Intel Xeon)."]}}